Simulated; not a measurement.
{"formula": "BeCdGe2P4", "space_group": "I-4", "property": "point defect", "of": {"defect": "Al on Be's site"}, "method": {"name": "r²SCAN supercell at one k-point, searched from several starting structures in PBEsol, corrected for its size, and set against HSE06's band edges", "program": "VASP 6.6.1, with our DFT code for the band edges and the permittivity, and pydefect 0.10.1 for the correction"}, "notes": ["Charges from +1 to −1 were calculated, in a supercell of 48 atoms whose images lie 10.1 Å apart. There, at one mean-value k-point, away from Γ, VASP relaxed ten defect structures with PBEsol, and then, with r²SCAN, the best at each charge that the defect held. A relaxation stops, often at its first step in the second functional, once it is predicted to gain under 4 meV more in the first or 8 meV in the second, and that gain is counted. One that runs out of steps may have up to 50 meV left. The size correction (after Kumagai and Oba) uses a static permittivity of 12.0 to 12.4 by axis.", "Only the nearest neighbours are listed, so longer bonds may be left out.", "The remaining notes are on the crystal's structure and ground state.", "The gap in r²SCAN is typically 20 to 30% too narrow, by our tests."], "caution": "Some of these results are doubtful; see the notes after them.", "values": {"host_band_gap_eV": 1.72, "stable_charges": [1, 0], "further_charges_may_be_stable": true, "transition_levels": [{"charges": "+1/0", "above_valence_band_eV": null, "below_conduction_band_eV": null}], "formation_energy_with_fermi_level_at_valence_band_top_eV": {"+1": -0.83, "0": null}, "formation_energy_with_fermi_level_in_mid_gap_eV": 0.03, "growth_for_these_energies": {"favours_the_defect": "most", "chemical_potentials_from_elements_at_0_K_eV": {"Al": -1.44, "Be": -1.27}, "in_equilibrium_with": ["the phases into which the crystal would decompose, in its place", "solid BeGeP₂ from the Materials Project", "solid AlP from the Materials Project", "solid GeP from the Materials Project"]}}, "structure": {"cell": {"a": 5.444, "c": 10.735}, "sites": [["Be", "2a", 0, 0, 0], ["Cd", "2c", 0, 0.5, 0.25], ["Ge", "2b", 0, 0, 0.5], ["Ge", "2d", 0, 0.5, 0.75], ["P", "8g", 0.2247, 0.2538, 0.8854]], "relaxed_in": "r²SCAN", "starting_structure": "a calculated one from the Open Quantum Materials Database"}, "ground_state": {"method": "r²SCAN", "program": "our DFT code", "energy_above_hull_meV_per_atom": 44, "magnetic_order": "none"}, "notes_on_the_results": {"notes": ["Aligned by the mean electrostatic potential, HSE06's valence-band top lies 0.28 eV below r²SCAN's, and its conduction-band bottom 0.18 eV above r²SCAN's, whose gap is 1.26 eV with the supercell's settings. Unless it is said below, a deep level stays put while those edges move, so its depth changes by that edge's shift.", "The level (+1/0) isn't settled: at a charge of 0, the search for a trapped electron found only one that has at most a quarter of its orbital on any one atom, and whose depth this method can't give. It isn't known whether the defect can turn negative.", "At a charge of +1, it has 4 P at 2.36 Å, where Be had 4 P at 2.22 Å.", "These energies put the crystal 44 meV per atom above its competing phases of other formulas, so it is taken as level with them, which narrows the chemical potentials' range or fixes them.", "At a charge of −1 the extra electrons spread widely from each of the search's usual starting structures that settled in PBEsol, whose conduction band lies too low. So four distorted starting structures were relaxed again at a k-point where that band lies 0.17 eV higher. None gave a settled structure with those electrons localised in the gap. A DX centre isn't ruled out.", "These further numbers aren't settled. At a charge of 0 the search for a trapped electron found one that is bound by 0.06 eV, but only 18% of it lies on its leading atom. The distortion that traps the electron costs 0.21 eV, so that its light would peak at 1.45 eV.", "These numbers aren't settled, and are only for information. With the Fermi level at the valence-band top, the formation energy came out at 0.86 eV or less at a charge of 0. A bound isn't a run's energy, but that of the next charge with a weakly bound carrier added.", "With the Fermi level at the valence-band top, the formation energy is 2.91 eV at a charge of −1. By these runs that charge is never stable, and in a larger cell the defect may not keep it.", "With the Fermi level less than 0.83 eV above the valence-band top its energy is below zero, so it would form until it had pushed the Fermi level back."], "on_the_method": {"known_error": "Twenty donors' levels were 0.15 eV from measured ones on average, but the seven deeper than 0.1 eV were 0.4 off and the worst 1.4; formation energies were 0.5 eV off for Schottky and Frenkel pairs, nearly all in halides, and a like calculation of neutral oxygen vacancies was 0.8 eV off."}}, "run_times": {"this_property": ["Our DFT code, r²SCAN single point (8 atoms, 75 k-points): 9 s on 4 vCPUs (Intel Xeon Platinum 8259CL).", "Our DFT code, HSE06 single point with band energies (8 atoms, 5×5×5 k-mesh, bands at 4 k-points): 77 s on 16 vCPUs (Intel Xeon).", "Our DFT code, r²SCAN single point with band energies (8 atoms, 128 k-points, bands at 4 k-points): 9 s on 4 vCPUs (Intel Xeon).", "Our DFT code, r²SCAN DFPT Γ-point phonons, permittivity and Born charges with their ground state (8 atoms, 5×5×5 k-mesh, further k-points of its own for the field's response): 23 s on 16 vCPUs (AMD EPYC).", "pydefect, finite-size charge corrections, 13 runs: 2 s each on 4 vCPUs (AMD EPYC), summing to 26 s.", "Its runs, timed or not, include those on the perfect crystal, and any on an element, but not those behind its hull of competing phases."]}}